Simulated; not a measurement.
{"formula": "SrPt4As6", "space_group": "C2/c", "property": "dielectric response", "method": {"name": "r²SCAN perturbation theory, at 0 K", "program": "dft"}, "notes": ["The indices and the reflectance, at normal incidence, hold well below the gap and above the vibrations, and the polarisability is by Clausius and Mossotti's relation. A single permittivity is a mean over directions, and the single index and the reflectance follow from the mean electronic permittivity. The principal indices are listed lowest first, and the birefringence is their spread.", "Tensors have x along a and y in the plane of a and b, and a Born tensor is that of the atom at its site's listed position, with a row for each direction of the field. An element's sites are numbered in the structure's order.", "The listed frequencies are harmonic, at Γ and transverse, with each degenerate set given once. Stability away from Γ wasn't calculated.", "The values leave out spin–orbit coupling."], "caution": "Some of these results are doubtful; see the notes after them.", "structure": {"cell": {"a": 8.641, "b": 8.371, "c": 12.042, "beta": 90.9}, "sites": [["Sr", "4e", 0, 0.0941, 0.25], ["Pt", "4a", 0, 0, 0], ["Pt", "4b", 0, 0.5, 0], ["Pt", "8f", 0.2158, 0.2099, 0.7503], ["As", "8f", 0.1157, 0.4809, 0.6918], ["As", "8f", 0.1313, 0.2462, 0.9454], ["As", "8f", 0.2484, 0.3709, 0.4436]], "relaxed_in": "r²SCAN", "starting_structure": "a calculated one from the Materials Project"}, "values": {"static_permittivity": 25.7, "electronic_permittivity": 20.5, "ionic_permittivity": 5.21, "refractive_index": 4.52, "principal_refractive_indices": [4.402, 4.511, 4.658], "birefringence": 0.256, "reflectance_below_the_gap": 0.407, "electronic_polarisability_Å3_per_formula_unit": 45.0, "static_permittivity_tensor": [[23.9, 0, 0.3], [0, 26.2, 0], [0.3, 0, 26.9]], "electronic_permittivity_tensor": [[19.4, 0, 0.1], [0, 21.7, 0], [0.1, 0, 20.3]], "born_charges_e": [{"site": "Sr", "mean": 2.91, "tensor": [[3.02, 0, -0.01], [0, 2.87, 0], [-0.1, 0, 2.84]]}, {"site": "Pt1", "mean": -2.91, "tensor": [[-2.26, 0.03, 0.77], [0.19, -2.53, -0.87], [1.03, -1.0, -3.94]]}, {"site": "Pt2", "mean": -3.42, "tensor": [[-2.73, 0.07, 0.16], [0.21, -3.87, 0.43], [0.45, 1.22, -3.66]]}, {"site": "Pt3", "mean": -2.86, "tensor": [[-3.67, -0.66, -0.55], [-1.09, -2.65, -0.6], [-0.67, -0.42, -2.24]]}, {"site": "As1", "mean": 1.48, "tensor": [[1.47, 0.29, -0.71], [0.25, 0.91, -0.11], [-0.53, 0.36, 2.06]]}, {"site": "As2", "mean": 1.5, "tensor": [[2.18, -0.21, 0.62], [-0.35, 1.16, -0.07], [0.53, -0.03, 1.15]]}, {"site": "As3", "mean": 1.59, "tensor": [[1.01, -0.26, 0.19], [-0.3, 2.34, -0.4], [-0.03, -0.25, 1.41]]}], "infrared_active_frequencies_cm-1": [48, 50, 60, 64, 88, 88, 91, 98, 100, 116, 125, 126, 132, 135, 137, 139, 140, 149, 166, 171, 174, 180, 180, 206, 215, 217, 221, 234, 234, 240, 245, 249, 249, 249, 252, 269], "permittivity_that_each_adds": [0.39, 0.0, 0.12, 0.19, 0.0, 0.3, 0.1, 0.01, 0.08, 0.67, 0.01, 0.16, 0.21, 0.16, 0.04, 0.16, 0.06, 0.63, 0.06, 0.39, 0.38, 0.0, 0.26, 0.1, 0.02, 0.06, 0.12, 0.05, 0.01, 0.2, 0.04, 0.01, 0.08, 0.13, 0.01, 0.0], "other_optical_frequencies_cm-1": [53, 65, 80, 90, 106, 111, 114, 131, 148, 164, 199, 203, 208, 209, 216, 220, 229, 231, 239, 242, 256, 263, 266, 273, 273, 282, 283], "highest_polar_longitudinal_frequency_cm-1": 269}, "ground_state": {"method": "r²SCAN", "program": "dft", "energy_above_hull_meV_per_atom": 0, "magnetic_order": "none"}, "notes_on_the_results": {"notes": ["The k-mesh may be coarse for the vibrations. It wasn't refined further, since a small error in their forces would change the static permittivity by under 4%.", "The least direct gap is only 0.34 eV in r²SCAN, whose gaps are usually too narrow, so the electronic permittivity and the figures that grow with it may be too large. In our tests r²SCAN's ε∞ was 7% above measurement in GaAs, but 29% in Cu₂O, whose band edge has d states.", "Of the 5.21 that the ions add to the mean permittivity, 0.67 comes from the vibration at 116 cm⁻¹ (kinetic energy 68% Pt and 26% Sr) and 0.63 from that at 149 cm⁻¹ (55% Sr and 44% Pt). The lowest vibration that adds 0.1 or more is at 48 cm⁻¹ (54% Pt, 32% As and 14% Sr), and adds 0.39. The polar vibrations' mean frequency, weighted by what each adds and taken over inverse squares, is 104 cm⁻¹.", "The lowest optical vibration's kinetic energy is 54% Pt, 32% As and 14% Sr, and the highest one's 100% As.", "With so narrow a gap the electronic permittivity can be far off.", "The structure's symmetry forbids piezoelectricity.", "The remaining notes are on the crystal's structure and ground state.", "The ground state's band edges weren't searched for again with spin–orbit coupling, so its gap with that may be too wide.", "In r²SCAN, a gap as narrow as this crystal's is often half the real one, or less."], "on_the_method": {"known_error": "In our tests against measurements, in r²SCAN, electronic permittivities over 5, in transition metals' compounds, were typically 16% too high (12 crystals), and static ones from 20 to 40 were 16% off (20, mostly measured at room temperature)."}}, "run_times": {"this_property": ["r²SCAN DFPT Γ-point phonons, permittivity and Born charges with their ground state (22 atoms, 96 k-points, further k-points of its own for the field's response): 13 min on 16 vCPUs (Intel Xeon)."]}}